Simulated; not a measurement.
{"formula": "CaCuP4O12", "space_group": "C2/c", "property": "surface energy and band edges", "of": {"face": "(1 1 -1)", "termination": "O (out of PO), with half a plane of P at 1.15 Å, 3 O at 1.27 Å, P (out of PO) at 2.27 Å and O at 2.49 Å beneath it as cut"}, "method": {"name": "r²SCAN on a slab, with HSE06 for the band edges that are marked so", "program": "dft", "known_error": "Magnets with a gap are untested, and on ten faces of other crystals ionisation energies were on average 0.8 eV too low in r²SCAN and 0.4 eV off in HSE06, and up to 1.7 and 1.1 too low."}, "notes": ["The cut parts groups that share a corner in the crystal, and leaves the bridging O on only one of them. Such a face may bond again in a way that wasn't found, and lie much lower.", "The slab was started in the crystal's magnetic order, and no other was tried at the face.", "The band edges are the crystal's own, and leave out the face's states in the gap.", "The moments are sizes, for each element's outermost atoms, however deep those lie. Each is within a sphere whose radius is about 0.4 of its atom's shortest bond, so a change in that bond at the face changes the value by that alone.", "The cut isn't flat, but goes round some atoms.", "The cut breaks 2.8 Ca–O (2.24 Å), 2.8 Cu–O (2.10 Å) and 2.8 P–O (1.59 Å) bonds per nm², for the two new faces together.", "The slab's atoms weren't shaken in DFT, so any distortion that orders the orbitals at the face may have been missed. In our tests with a U on six faces whose ions have a choice of orbitals, shaking lowered two surface energies, by 12 and 23%.", "The slab is bare and stoichiometric. A learned potential (PET-OMat) chose its cut and starting positions, from which r²SCAN relaxed it, with its middle held. A reconstruction may have been missed.", "The remaining notes are on the crystal's structure and ground state.", "r²SCAN can choose the wrong magnetic order, or give one to a crystal that really has none."], "caution": "Some of these results are doubtful; see the notes after them.", "structure": {"cell": {"a": 12.23, "b": 8.672, "c": 9.71, "beta": 117.7}, "sites": [["Ca", "4e", 0, 0.5538, 0.25], ["Cu", "4c", 0.25, 0.25, 0], ["P", "8f", 0.0063, 0.2182, 0.4704], ["P", "8f", 0.1917, -0.0027, 0.6909], ["O", "8f", 0.0436, 0.3594, 0.4194], ["O", "8f", 0.0488, 0.2327, 0.9206], ["O", "8f", 0.0872, 0.1201, 0.1791], ["O", "8f", 0.1235, 0.1056, 0.5427], ["O", "8f", 0.2146, 0.4074, 0.8391], ["O", "8f", 0.2417, 0.0825, 0.8388]], "relaxed_in": "r²SCAN", "starting_structure": "a calculated one from the Materials Project", "slab": {"atoms": 108, "thickness_A": 18.8, "surface_cell": {"a": 7.5, "b": 9.76, "gamma": 97.1}}}, "values": {"surface_energy_J_per_m2": 0.93, "ionisation_energy_eV": 8.19, "electron_affinity_eV": 7.03, "ionisation_energy_hse06_eV": 10.05, "electron_affinity_hse06_eV": 5.9, "gap_at_face_eV": 0.8, "filled_surface_states_above_valence_top_eV": 0.36, "tensile_surface_stress_averaged_over_directions_N_per_m": 0.6, "outer_atoms_move_out_from_slab_middle_A": {"O": 0.33}, "moment_within_spheres_of_topmost_atoms_μB": {"Cu": 0.72}, "their_moment_within_spheres_in_the_crystal_μB": {"Cu": 0.75}}, "ground_state": {"method": "r²SCAN", "program": "dft", "energy_above_hull_meV_per_atom": 12, "magnetic_order": "antiferromagnetic"}, "notes_on_the_results": {"notes": ["Relaxing moves O atoms by up to 1.1 Å, so the values are of a face that has rearranged, and may no longer end as it was cut.", "The surface stress isn't converged with thickness: a thinner slab gives 1.1 N/m.", "Another cut of this face, which the learned potential puts about as low or lower, wasn't calculated to the end or failed a check.", "The remaining notes are on the crystal's structure and ground state.", "Without a U, the gap in r²SCAN of a compound with moments on an open d shell can be several times too narrow."]}, "run_times": {"this_property": ["The learned potential PET-OMat, first guess at the structure, which DFT may not use (36 atoms): 14 s on 4 vCPUs (AMD EPYC).", "The learned potential PET-OMat, screening and relaxations of candidate slabs, 5 runs: from 2.9 min (at most 96 atoms, 1 face) to 19 min (at most 200 atoms, 10 faces) on 16 vCPUs (AMD EPYC), summing to 35 min.", "r²SCAN single point, 24 runs (spin-polarised): from 16 s (36 atoms, 36 k-points) to 19 min (108 atoms, 48 k-points, cell with vacuum) on 16 vCPUs (AMD EPYC), summing to 89 min.", "r²SCAN single point (180 atoms, 32 k-points, spin-polarised, cell with vacuum): 37 min on 32 vCPUs (Intel Xeon).", "r²SCAN relaxation in a fixed cell, 4 runs (spin-polarised, cell with vacuum): from 2.4 min (72 atoms, 9 k-points, 13 steps) to 3.4 min (108 atoms, 9 k-points, 8 steps) on 16 vCPUs (AMD EPYC), summing to 12 min.", "r²SCAN single point with band energies, 3 runs (spin-polarised): from 14 s (36 atoms, 18 k-points, bands at 1 k-point) to 5.3 min (108 atoms, 16 k-points, bands at 20 k-points, cell with vacuum) on 16 vCPUs (AMD EPYC), summing to 9.3 min.", "HSE06 single point with band energies (36 atoms, 18 k-points, bands at 4 k-points, spin-polarised): 93 s on 16 vCPUs (AMD EPYC).", "HSE06 single point, 2 runs (72 atoms, spin-polarised, cell with vacuum): 6.3 min (9 k-points) and 7.2 min (6 k-points) on 16 vCPUs (AMD EPYC).", "Together these used 62 vCPU-hours.", "These runs were for 6 cuts of its faces together."]}}